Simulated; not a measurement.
{"formula": "Sc3Co2Ni", "space_group": "P4/mmm", "property": "orbital make-up of the electronic states", "method": {"name": "r²SCAN, with Löwdin's projections of the states", "program": "our DFT code", "known_error": "In our tests on 61 crystals, our DFT code and VASP agreed within 0.05 eV on a centre and 1 point on a share nine times in ten, but another choice of orbitals often changes a share by 10 to 60% of itself, and typically moves a centre by 0.1 eV, or by 0.3 for an early metal's d and 0.7 for a metal's p."}, "notes": ["Our DFT code projects the states on free atoms' orbitals, made orthogonal by Löwdin's method, and our own script averages over energy, so counts and shares are approximate.", "A shell's centre is the mean energy of the middle 80% of its filled states, over all its element's atoms, and its marks are the means around their 10% and 90% points. Its count includes its share of the bonds, so a formally empty shell has one too.", "Energies are from the Fermi level, and states are counted down to −12 eV, or −17 for Sc 3d. A shell may have gaps between its marks, so its centre is a mean and needn't be a level. Weight in a distant band can pull a mark far out, and the centre too.", "Densities of states are of both spins, and are converged to about 5%, except beside narrow peaks and in dips. Those at the Fermi level are averaged over about 0.1 eV, so beside a steep edge they take in its tail.", "The rest of the states lies in shells that aren't named, such as most elements' outer s, or in no orbital, as between the atoms. Most metals' empty p shells aren't projected on, so their neighbours' counts and shares take in part of that weight.", "The d shell of Sc is wide enough to take in part of the neighbours' states, so its weight in the filled states and at the Fermi level can be too high.", "The remaining notes are on the crystal's structure and ground state.", "r²SCAN can give a metal moments that are too large, or that the real one lacks, and can choose the wrong order."], "structure": {"cell": {"a": 3.153, "c": 9.383}, "sites": [["Sc", "1a", 0, 0, 0], ["Sc", "2g", 0, 0, 0.3309], ["Co", "2h", 0.5, 0.5, 0.1698], ["Ni", "1d", 0.5, 0.5, 0.5]], "relaxed_in": "r²SCAN", "starting_structure": "a calculated one from the Alexandria database"}, "values": {"filled_shells": {"Sc 3d": {"electrons_per_atom": 2.0, "centre_eV": -1.89, "lower_mark_eV": -3.5, "upper_mark_eV": -0.6}, "Co 3d": {"electrons_per_atom": 7.9, "centre_eV": -1.79, "lower_mark_eV": -2.9, "upper_mark_eV": -0.9}, "Ni 3d": {"electrons_per_atom": 8.9, "centre_eV": -2.04, "lower_mark_eV": -2.8, "upper_mark_eV": -1.2}}, "states_at_the_fermi_level_per_eV_per_atom": 0.36, "mean_states_per_eV_per_atom_in_ranges_from_the_fermi_level": {"−1.5 to 0 eV": 1.18, "−0.3 to 0 eV": 0.37, "0 to 0.3 eV": 0.41, "0 to 1.5 eV": 0.58}, "shares_at_the_fermi_level_percent": {"Sc 3d": 44, "Ni 3d": 12, "Co 3d": 11, "the rest": 33}, "states_at_the_fermi_level_per_eV_per_atom_of_its_element": {"Sc 3d": 0.32, "Co 3d": 0.12, "Ni 3d": 0.25}}, "ground_state": {"method": "r²SCAN", "program": "our DFT code", "energy_above_hull_meV_per_atom": 0, "magnetic_order": "ferromagnetic"}, "notes_on_the_results": {"notes": ["Within 1.5 eV of the Fermi level the density of states, per eV and atom and averaged over about 0.1 eV, is highest (2.18) at the lower end of that range. Within 1.5 eV of the Fermi level it is lowest (0.36) at −0.15 eV."]}, "run_times": {"this_property": ["Our DFT code, r²SCAN single point with density of states (6 atoms, 484 k-points, 3,087-point k-mesh for the density of states, spin-polarised): 25 s on 16 vCPUs (AMD EPYC)."]}}